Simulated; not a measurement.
{"formula": "Zn4O3S", "space_group": "I-42m", "property": "orbital make-up of the electronic states", "method": {"name": "r²SCAN, with Löwdin's projections of the states", "program": "our DFT code", "known_error": "In our tests on 61 crystals, our DFT code and VASP agreed within 0.05 eV on a centre and 1 point on a share nine times in ten, but another choice of orbitals often changes a share by 10 to 60% of itself, and typically moves a centre by 0.1 eV, or by 0.3 for an early metal's d and 0.7 for a metal's p."}, "notes": ["Our DFT code projects the states on free atoms' orbitals, made orthogonal by Löwdin's method, and our own script averages over energy, so counts and shares are approximate.", "A shell's centre is the mean energy of the middle 80% of its filled states, over all its element's atoms, and its marks are the means around their 10% and 90% points. Its count includes its share of the bonds, so a formally empty shell has one too.", "What a shell has below the lowest energy that is counted, as in the 2s bands of N, O and F, is left out, so its count can be short.", "In our tests against measurement (in arXiv:1505.05245 and arXiv:2007.11150), r²SCAN put the d states of Zn and Cd 1.6 to 3.2 eV too high.", "Energies are from the valence-band top, and states are counted down to −12 eV, or −17 for Zn 3d. A shell may have gaps between its marks, so its centre is a mean and needn't be a level. Weight in a distant band can pull a mark far out, and the centre too.", "The shares of the highest filled and the lowest empty state are means over any states that are degenerate with them. Those within 0.3 eV can differ, since a flatter band nearby can outweigh that state.", "The remaining notes are on the crystal's structure and ground state.", "The gap of an oxide of Zn, Cd, In or tetravalent Sn in r²SCAN is often half the real one."], "caution": "Some of these results are doubtful; see the notes after them.", "values": {"filled_shells": {"Zn 3d": {"electrons_per_atom": 9.9, "centre_eV": -5.18, "lower_mark_eV": -6.1, "upper_mark_eV": -3.2}, "O 2p": {"electrons_per_atom": 5.4, "centre_eV": -3.14, "lower_mark_eV": -6.1, "upper_mark_eV": -0.8}, "S 3p": {"electrons_per_atom": 5.3, "centre_eV": -2.34, "lower_mark_eV": -5.8, "upper_mark_eV": -0.4}}, "shares_within_0.3_eV_of_the_valence_band_top_percent": {"O 2p": 49, "S 3p": 33, "Zn 3d": 17, "the rest": 2}, "shares_within_0.3_eV_of_the_conduction_band_bottom_percent": {"O 2p": 5, "S 3p": 3, "Zn 3d": 1, "the rest": 91}, "shares_of_the_highest_filled_state_percent": {"O 2p": 55, "S 3p": 26, "Zn 3d": 17, "the rest": 1}, "shares_of_the_lowest_empty_state_percent": {"the rest": 100}}, "structure": {"cell": {"a": 4.782, "c": 9.38}, "sites": [["Zn", "8i", 0.2231, 0.2231, 0.1367], ["O", "2a", 0, 0, 0], ["O", "4d", 0, 0.5, 0.25], ["S", "2b", 0, 0, 0.5]], "relaxed_in": "r²SCAN", "starting_structure": "a calculated one from the Open Quantum Materials Database"}, "ground_state": {"method": "r²SCAN", "program": "our DFT code", "energy_above_hull_meV_per_atom": 68, "magnetic_order": "none"}, "notes_on_the_results": {"notes": ["The rest of the states lies in shells that aren't named, such as most elements' outer s, or in no orbital, as between the atoms. At the conduction-band bottom it is so large that the named shells are a poor description. Most metals' empty p shells aren't projected on, so their neighbours' counts and shares take in part of that weight."]}, "run_times": {"this_property": ["Our DFT code, r²SCAN single point with density of states (8 atoms, 6×6×6 k-mesh, 13×13×13 k-mesh for the density of states): 17 s on 16 vCPUs (AMD EPYC)."]}}